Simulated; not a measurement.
{"formula": "KMgAs", "space_group": "P4/nmm", "property": "band gap under pressure", "method": {"name": "r²SCAN+rVV10, from cells of slightly less and more volume with the shape and atoms relaxed, at 0 K", "program": "dft", "known_error": "In our tests of r²SCAN on nine mostly stiff crystals without moments, the gap's dE/d ln V was on average 1.0 eV from the measured one and its dE/dP 7 meV per GPa, though a soft crystal's error per GPa can be many times that."}, "notes": ["The remaining notes are on the crystal's structure and ground state.", "The gap in r²SCAN+rVV10 is typically 20 to 30% too narrow, by our tests."], "values": {"gap_slope_with_pressure_meV_per_GPa": 144, "gap_slope_with_log_volume_eV": -4.57, "least_direct_gap_slope_with_log_volume_eV": -4.86, "hydrostatic_bulk_modulus_GPa": 31.7}, "structure": {"origin_choice": 2, "cell": {"a": 4.531, "c": 7.699}, "sites": [["K", "2c", 0.25, 0.25, 0.3595], ["Mg", "2a", 0.75, 0.25, 0], ["As", "2c", 0.25, 0.25, 0.8081]], "relaxed_in": "r²SCAN+rVV10", "starting_structure": "a calculated one from the Materials Project"}, "ground_state": {"method": "r²SCAN+rVV10", "program": "dft", "energy_above_hull_meV_per_atom": 0, "band_gap_eV": 1.81, "magnetic_order": "none"}, "notes_on_the_results": {"notes": ["With 2% less and more volume (steps of 0.02 in ln V), and the shape and atoms relaxed, the pressure changes by +0.68 and −0.59 GPa, which is a bulk modulus of 31.7 GPa. Each 1% of volume changes a by 0.28% and c by 0.44%.", "The r²SCAN+rVV10 gap changes by +93 meV when squeezed and by −89 meV when stretched, so dE/d ln V is −4.57 eV and dE/dP is 143.8 meV per GPa.", "The least direct gap changes by +99 meV when squeezed and by −95 meV when stretched, so its dE/d ln V is −4.86 eV and its dE/dP is 153.1 meV per GPa."]}, "run_times": {"this_property": ["r²SCAN+rVV10 relaxation in a fixed cell, 5 runs (6 atoms, 256 k-points): from 10 s (1 step) to 18 s (4 steps) on 4 vCPUs (AMD EPYC), summing to 77 s.", "r²SCAN+rVV10 single point with band energies, 3 runs (6 atoms, 75 k-points, bands at 24 k-points): 7 s each on 4 vCPUs (AMD EPYC), summing to 21 s.", "Together these used 6.5 vCPU-minutes."]}}